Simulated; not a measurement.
{"formula": "In3GaO6", "space_group": "Ia-3", "property": "Seebeck coefficient against doping and temperature", "of": {"carriers": "electrons"}, "method": {"name": "Boltzmann equation at a constant relaxation time, on r²SCAN's bands with spin–orbit coupling", "program": "The DFT code and BoltzTraP2 26.3.1"}, "notes": ["BoltzTraP2 interpolated the bands from 54 k-points that symmetry leaves distinct, and misses further points near the edges by about 2 meV.", "Each mass is that of one parabolic band with as many electrons and the same conductivity or Seebeck coefficient.", "While one sign of carrier conducts, the coefficient depends on how the relaxation time changes with energy, and not on its length. The second set of values has scattering in proportion to the density of states, which in doped crystals missed measurements by more, nearly always falling short, and sometimes had the wrong sign.", "The highest power factor is sought among the dopings of 10¹⁷ to 10²¹ per cm³ that give the coefficient the carriers' own sign, and leave the Fermi level within 0.5 eV of the gap.", "Doping only moves the Fermi level in the static crystal's bands, which is crude at 10²¹ per cm³. Phonon drag and polarons are left out, and whether the crystal can be so doped or so heated isn't calculated.", "The remaining notes are on the crystal's structure and ground state.", "The gap of an oxide of Zn, Cd, In or tetravalent Sn in r²SCAN is often half the real one."], "caution": "Some of these results are doubtful; see the notes after them.", "values": {"net_doping_per_cm3": [1e+18, 1e+19, 1e+20, 1e+21], "seebeck_coefficient_microvolt_per_K": {"300 K": [-296, -122, -32, null], "600 K": [-385, -197, -63, null], "900 K": [-440, -247, -92, null]}, "seebeck_coefficient_with_scattering_by_density_of_states_microvolt_per_K": {"300 K": [-247, -86, -16, null], "600 K": [-334, -151, -33, null], "900 K": [-386, -196, -52, null]}, "conductivity_over_relaxation_time_1e18_per_ohm_m_s": {"300 K": [0.13, 1.3, 11, null], "600 K": [0.12, 1.2, 11, null], "900 K": [0.12, 1.2, 10, null]}, "fermi_level_above_the_conduction_band_bottom_eV": {"300 K": [-0.02, 0.07, 0.33, null], "600 K": [-0.1, 0.04, 0.33, null], "900 K": [-0.2, -0.01, 0.31, null]}, "conductivity_mass_in_electron_masses": {"300 K": [0.22, 0.22, 0.26, null], "600 K": [0.23, 0.23, 0.26, null], "900 K": [0.24, 0.24, 0.27, null]}, "seebeck_mass_in_electron_masses": {"300 K": [0.21, 0.21, 0.23, null], "600 K": [0.22, 0.22, 0.23, null], "900 K": [0.22, 0.22, 0.23, null]}, "highest_power_factor_over_relaxation_time_1e10_W_per_m_K2_s": {"300 K": 1.9, "600 K": 5.2, "900 K": 9.4}, "doping_at_that_power_factor_per_cm3": {"300 K": 8e+18, "600 K": 2e+19, "900 K": 5e+19}, "seebeck_coefficient_at_that_power_factor_microvolt_per_K": {"300 K": -134, "600 K": -135, "900 K": -135}, "gap_of_these_bands_eV": 1.78}, "structure": {"cell": {"a": 9.935}, "sites": [["In", "24d", 0.2864, 0, 0.25], ["Ga", "8a", 0, 0, 0], ["O", "48e", 0.0868, 0.1331, 0.6291]], "relaxed_in": "r²SCAN", "starting_structure": "an ordered model of a disordered alloy, made by putting other elements into a structure from the Materials Project or the Crystallography Open Database and relaxing it with the learned potential PET-OMat"}, "ground_state": {"method": "r²SCAN", "program": "dft", "energy_above_hull_meV_per_atom": 39, "magnetic_order": "none"}, "notes_on_the_results": {"notes": ["The bands have a gap of 1.78 eV, against a gap of 1.78 eV without spin–orbit coupling.", "Within 0.3 eV of their bottom, the conduction bands have minima at Γ (one valley).", "A null Seebeck coefficient at one doping is where the Fermi level would lie over 0.5 eV beyond the gap, which wasn't calculated.", "The remaining notes are on the crystal's structure and ground state.", "Another structure of this formula, one from Alexandria in space group R-3, lies 19 meV per atom below the crystal."], "on_the_method": {"known_error": "In our only tests with gaps over 1 eV in r²SCAN, on three oxides and TiCoSb, whose gaps reach 2.2 eV, it fell short of all 14 measured coefficients, typically by a third."}}, "run_times": {"this_property": ["r²SCAN+SOC single point with band energies, 3 runs (40 atoms, 3×3×3 k-mesh): from 23 s (bands at 11 k-points) to 73 s (bands at 52 k-points) on 16 vCPUs (AMD EPYC), summing to 2.0 min.", "BoltzTraP2, band interpolation and Boltzmann transport (40 atoms, 25 bands, 54 irreducible k-points): 7 s on 4 vCPUs (AMD EPYC).", "BoltzTraP2, band interpolation and search for valleys (40 atoms, 25 bands, 54 irreducible k-points): 3 s on 4 vCPUs (AMD EPYC).", "Together these used 33 vCPU-minutes."]}}